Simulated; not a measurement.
{"step": "NiCl2* + SiH3* → NiCl* + SiH3Cl*", "face": "NiSi(010)", "about": "Part of a network of reactions for the thermal atomic layer deposition of NiSi on itself. The slab was cut from the crystal at rev-vdW-DF2's lattice (a = 5.156, b = 3.364, c = 5.600 Å), and is 6.7 Å thick, with its lowest 40% of atoms held and Ni and Si outermost. In rev-vdW-DF2 its surface energy is 16% above that of the lowest face that was tried, (111), at chemical potentials midway between those of the film's equilibria with its two neighbouring solids. In rev-vdW-DF2's tests of this slab with Cl, CO and an adatom, a finer k-mesh than the energies' moved an energy of adsorption by up to 0.01 eV (0.9%), a wider cell (where the site was the same) by 0.05 eV (3.9%), and more held layers by 0.03 eV (2.3%), where the percentages are of those energies' mean size. Large adsorbates in the wide cell also shift the top atoms sideways, by up to 0.5 Å, which those tests don't cover. ", "method": "Plane-wave PAW DFT in our DFT code. rev-vdW-DF2 made the structures and vibrations, from starts that learned potentials proposed, and r²SCAN+rVV10, optB88-vdW and RPBE are single points on those structures. optB88-vdW is close kin to rev-vdW-DF2, so their agreement shows little, and RPBE has no dispersion, so it binds large fragments too weakly. A star marks what is adsorbed. Each fragment is alone in its cell on a clean face, where a film that grows is crowded and rough. Energies are electronic, with no zero-point energy unless they say so. The slab is Ni40Si40, with its lowest 32 atoms held, in a cell of 1.16 nm² by 22.5 Å, with a dipole correction. Its k-mesh is 2×2 shifted for structures and 3×3 shifted for energies, which are extrapolated from a Gaussian smearing of 0.2 eV. Each energy had a search for lower electronic states. rev-vdW-DF2's also tested for a magnet, and the other methods have spin only where it found one. Wavenumbers are with the slab held still, so by the reduced mass the stretch of a bond to one of its atoms is too low, by up to about half where that atom is much the lighter. Reactants and products are each at their lowest found, and apart, from runs that aren't among those timed here. For a metal complex that any cycle doses, a whole silane, H2, O2, O3 and N2O, that is only among the forms in which it lands from the gas. Atoms count as bonded within 1.22 times the sum of their covalent radii plus 0.1 Å, and hollows of different stacking aren't told apart.", "search": "The learned potential PET-MAD began 36 scans and 80 guesses with the bonds half made, and refined the lowest, which it also tried at 24 other places. Another learned potential climbed from 32 copies of the lowest tops. DFT tried 2 of the lowest paths, and a lower one may exist. Moves between sites and conformers are taken to be faster than the step. One calculator jumped between all these structures, which is the likely cause of any warning on its trajectory's energy.", "known_errors": ["Against 15 barriers of small molecules on Ru, Rh, Ir and NiAl, derived from measurements (three are those of functionals that match molecular beams, one of them RPBE), the mean absolute error was 0.41 eV (46% of the mean size) in rev-vdW-DF2, 0.50 (55%) in r²SCAN+rVV10, 0.35 (39%) in optB88-vdW and 0.16 (18%) in RPBE. On average rev-vdW-DF2 put the 7 from the gas 0.56 eV (77%) too low, the 5 splittings on the surface 0.29 eV (31%) too low and the 3 recombinations 0.28 eV (22%) too high. In rev-vdW-DF2, 29 differences between them of over 0.2 eV (0.87 on average) were 58% off, and 86% had the right sign. So rev-vdW-DF2 missed our pass mark (0.2 eV and 25%, with differences under 50% off and 85% right in sign). RPBE met it. Trends between faces are barely tested. No measured case had a halogen, a precursor or a large ligand, or was on Mo or a silicide.", "In all 26 whole reactions that were checked against tabulated enthalpies (of metal halides, carbonyls and RuO₄), all four methods put the way from the gaseous precursor to the film too far uphill, by a mean 1.6 to 1.9 eV a molecule (47% to 57% of the mean size). Their spread doesn't show this error, and how it's shared among the steps is unknown.", "A random 162 steps were searched again on PET-MAD alone, about three times as hard and from another seed. In rev-vdW-DF2 its top was over 0.1 eV lower (about 14% of a typical barrier) in 24, and that much higher in 11. Only 10 of the lower ones were converged saddles that lead to the products, and those were at most 0.5 eV lower.", "As a test of the program alone, VASP made r²SCAN+rVV10 single points on the same structures for 1099 steps of smaller fragments without spin. Its barriers differed from our DFT code's by a mean 0.004 eV (0.6% of their mean size), and by at most 0.03."], "outcome": "The top is a saddle that was converged on DFT's forces, with a negative curvature along its mode. DFT relaxations from its two sides gave the structures before and after it. Those could stop at 0.05 eV/Å, so either may be a shelf and no true minimum.", "top_above_the_reactants_eV": {"rev-vdW-DF2": 0.38, "r²SCAN+rVV10": 0.34, "optB88-vdW": 0.42, "RPBE": 0.48, "range": "0.14 eV, 35% of their mean size (0.08 eV without RPBE)"}, "reaction_energy_eV": {"rev-vdW-DF2": -0.02, "r²SCAN+rVV10": -0.02, "optB88-vdW": -0.01, "RPBE": -0.04, "range": "0.03 eV, of values near zero (0.01 eV without RPBE)", "signs": "too near zero to tell"}, "rates": {"about": "By transition-state theory, at kT/h over the highest in free energy of the top and the two sides, with no tunnelling, diffusion or count of equivalent paths. Where two fragments meet, a constant is per site, and is to be multiplied by both coverages. The adsorbate's atoms vibrate harmonically on a rigid slab, with imaginary modes and those under 50 cm⁻¹ raised to that, which understates the entropy of what is loosely bound.", "°C": [200, 300, 400], "forward": {"rev-vdW-DF2_zero_point_change_to_the_top_eV": -0.02, "rev-vdW-DF2_prefactor_over_the_top_at_300_°C_per_s": "7.8e+11", "log10_rate_constant_per_s": {"rev-vdW-DF2": [8.1, 8.7, 9.2], "r²SCAN+rVV10": [8.5, 9.0, 9.5], "optB88-vdW": [7.7, 8.4, 8.9], "RPBE": [7.0, 7.9, 8.4], "range": [1.5, 1.1, 1.1], "range_without_RPBE": [0.8, 0.6, 0.6]}}, "backward": {"rev-vdW-DF2_zero_point_change_to_the_top_eV": -0.03, "rev-vdW-DF2_prefactor_over_the_top_at_300_°C_per_s": "1.4e+12", "log10_rate_constant_per_s": {"rev-vdW-DF2": [8.3, 9.0, 9.4], "r²SCAN+rVV10": [8.6, 9.3, 9.7], "optB88-vdW": [7.9, 8.7, 9.2], "RPBE": [7.0, 7.9, 8.6], "range": [1.6, 1.4, 1.1], "range_without_RPBE": [0.7, 0.6, 0.5]}}}, "in_rev-vdW-DF2": {"apart": {"NiCl2*": "Ni to 4 Ni and 3 Si; Cl to 1 Si; Cl to 2 Ni", "SiH3*": "Si to 1 Ni and 1 Si; H to 1 Ni", "NiCl*": "Ni to 3 Ni and 3 Si; Cl to 1 Ni", "SiH3Cl*": "Si to 2 Ni; H to 1 Ni (×2)"}, "along_the_path": {"before": {"eV_against_the_top_on_the_structures_mesh": -0.3, "parting_Ni1–Cl2_Å": 2.48, "forming_Cl2–Si4_Å": 3.61, "bonded": "Ni to 3 Ni and 4 Si; Cl to 1 Si; Cl to 2 Ni; Si to 1 Ni and 1 Si; H to 1 Ni; H to 1 Si"}, "top": {"eV_against_the_top_on_the_structures_mesh": 0.0, "parting_Ni1–Cl2_Å": 3.27, "forming_Cl2–Si4_Å": 2.43, "bonded": "Ni to 4 Ni and 3 Si; Cl to 1 Si; Cl to 1 Ni; Si to 1 Ni and 1 Si; H to 1 Ni; H to 1 Si"}, "after": {"eV_against_the_top_on_the_structures_mesh": -0.22, "parting_Ni1–Cl2_Å": 4.28, "forming_Cl2–Si4_Å": 2.08, "bonded": "Ni to 4 Ni and 3 Si; Cl to 1 Ni; Si to 1 Ni; H to 1 Ni; H to 1 Si"}}, "at_the_top": {"bonds_to_the_slab_Å": {"Ni1–Si(s)": [2.19, 2.27, 2.3], "Ni1–Ni(s)": [2.49, 2.55, 2.6, 2.71], "Cl2–Si(s)": [2.4], "Cl3–Ni(s)": [2.3], "Si4–Ni(s)": [2.29], "Si4–Si(s)": [2.38], "H6–Ni(s)": [1.61], "H7–Si(s)": [1.63]}, "own_bonds_Å": {"Ni1–Cl3": 2.25, "Cl2–Si4": 2.43, "Si4–H5": 1.49, "Si4–H6": 1.67, "Si4–H7": 1.72}, "bader_charge_e": -1.24, "bader_charges_e": {"Ni1": -0.15, "Cl2": -0.64, "Cl3": -0.5, "Si4": 1.75, "H5": -0.59, "H6": -0.46, "H7": -0.65}, "work_function_eV": {"clean": 5.01, "with_it": 5.14}, "d_band_centre_of_the_bonded_atoms_when_clean_eV": -1.97, "largest_move_of_a_slab_atom_Å": 0.61, "wavenumbers_cm-1": "64i 60 106 136 145 174 188 197 199 210 293 302 514 583 641 680 924 1187 1451 1522 2141", "structure_Å": "Ni1 0.00 0.00 0.46; Cl2 2.11 -1.66 2.33; Cl3 -1.25 -0.57 2.25; Si4 1.91 -4.01 1.71; H5 1.71 -4.40 3.14; H6 3.58 -4.00 1.68; H7 0.35 -3.39 1.35; Si(s) -1.09 0.01 -1.57; Ni(s) 1.20 1.01 -1.56; Ni(s) 0.67 -1.55 -1.52; Si(s) 2.16 -0.64 0.16; Si(s) -0.18 2.14 -0.01; Ni(s) -2.39 1.15 -0.12; Ni(s) -2.07 -1.37 0.25; Si(s) 1.86 -5.77 0.11; Ni(s) 3.51 -3.99 0.07; Si(s) -0.37 -2.98 -0.06"}}, "doubts": ["Some of these results are doubtful; see the notes after them."], "notes_on_the_results": {"doubts": ["SiH3* has a pose 0.10 eV lower in rev-vdW-DF2 that counts as broken, though its Si–H distance is only 2.08 Å, so its energy depends on where a bond is taken to end."]}, "run_times": ["a search for a fragment's poses with the learned potential PET-MAD (83 atoms): 988 s on 16 vCPUs (Intel Xeon).", "a search for a step's saddles with the learned potential PET-MAD (87 atoms): 6,434 s on 16 vCPUs (Intel Xeon).", "rev-vdW-DF2 search for a saddle and its ends in our DFT code, with the learned potential PET-MAD choosing the steps, 2 runs (87 atoms): 473 to 607 s each on 16 vCPUs (AMD EPYC, Intel Xeon).", "rev-vdW-DF2 relaxation of a slab in our DFT code (80 atoms): 40 s on 16 vCPUs (Intel Xeon).", "rev-vdW-DF2 single point on a slab in our DFT code, with a search for lower electronic states, 3 runs (80 to 87 atoms): 25 to 382 s each on 16 vCPUs (AMD EPYC, Intel Xeon).", "r²SCAN+rVV10 single point on a slab in our DFT code, with a search for lower electronic states, 2 runs (80 to 87 atoms): 243 to 270 s each on 16 vCPUs (Intel Xeon).", "optB88-vdW single point on a slab in our DFT code, with a search for lower electronic states, 2 runs (80 to 87 atoms): 48 to 51 s each on 16 vCPUs (Intel Xeon).", "RPBE single point on a slab in our DFT code, with a search for lower electronic states, 2 runs (80 to 87 atoms): 28 to 132 s each on 16 vCPUs (AMD EPYC, Intel Xeon).", "searches for saddles and their ends with a learned potential, and not DFT (87 atoms): 23 s on one shared H100.", "rev-vdW-DF2 force constants of an adsorbate by finite differences in our DFT code, 2 runs (87 atoms): 326 to 614 s each on 16 vCPUs (Intel Xeon)."]}